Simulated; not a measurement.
{"formula": "CsK2Ho(PO4)2", "space_group": "P-3m1", "property": "point defect", "of": {"defect": "N on O's site", "site": ["O", "6i", 0.1849, 0.8151, 0.6624]}, "method": {"name": "r²SCAN supercell at one k-point, searched from several starting structures in PBEsol, relaxed in VASP, given its energies by single points in our DFT code, corrected for its size, and set against HSE06's band edges", "program": "VASP 6.6.1 for the supercells' structures, with our DFT code for their energies, our DFT code for the band edges and the permittivity, and pydefect 0.10.1 for the correction", "known_error": "Twenty-four acceptors' levels were 0.26 eV from measured ones on average, and mostly too deep; formation energies were 0.5 eV off for Schottky and Frenkel pairs, nearly all in halides, and a like calculation of neutral oxygen vacancies was 0.8 eV off. All those tests but the oxygen vacancies' had VASP's energies for the supercells, and not our DFT code's. The cells weren't relaxed again in our DFT code, which would usually change the energies only slightly. A capture's relaxation and emission peak are more sensitive to that."}, "notes": ["Charges from +1 to −1 were calculated, in a supercell of 56 atoms whose images lie 9.8 Å apart. There, at one mean-value k-point, away from Γ, VASP relaxed eleven defect structures with PBEsol, and then, with r²SCAN, the best at each charge that the defect held. A relaxation stops, often at its first step in the second functional, once it is predicted to gain under 4 meV more in the first or 8 meV in the second, and that gain is counted. One that runs out of steps may have up to 50 meV left. The size correction (after Kumagai and Oba) uses a static permittivity of 8.0 to 8.7 by axis. Of two sites it is on the one that is lowest at a charge of −1, by 0.66 eV in PBEsol. Its other charges were started only there, and on another site its levels may differ.", "Aligned by the mean electrostatic potential, HSE06's valence-band top lies 0.81 eV below r²SCAN's, and its conduction-band bottom 0.18 eV above r²SCAN's, whose gap is 5.81 eV with the supercell's settings. The 4f electrons of Ho are held in the core, so any band edge, level or trapping that they would bring is left out. Unless it is said below, a deep level stays put while those edges move, so its depth changes by that edge's shift.", "The remaining notes are on the crystal's structure and ground state.", "Ho is calculated as trivalent, with its 4f electrons held in the core, so their moment and levels are left out. Its PAW file is pslibrary's, regenerated with an added f projector that was set by agreement with VASP.", "The gap in r²SCAN is usually too narrow, but the 4f levels that are left out, above all Pr's and Tb's, can really lie inside a wide gap, and make the real one narrower still."], "caution": "Some of these results are doubtful; see the notes after them.", "structure": {"cell": {"a": 5.651, "c": 7.955}, "sites": [["Cs", "1a", 0, 0, 0], ["K", "2d", "1/3", "2/3", 0.254], ["Ho", "1b", 0, 0, 0.5], ["P", "2d", "1/3", "2/3", 0.7313], ["O", "2d", "1/3", "2/3", 0.9214], ["O", "6i", 0.1849, 0.8151, 0.6624]], "relaxed_in": "r²SCAN", "starting_structure": "a measured one from the Crystallography Open Database"}, "values": {"host_band_gap_eV": 6.8, "stable_charges": [1, 0, -1], "transition_levels": [{"charges": "+1/0", "above_valence_band_eV": 1.18, "below_conduction_band_eV": 5.63}, {"charges": "0/-1", "above_valence_band_eV": 2.7, "below_conduction_band_eV": 4.1}], "formation_energy_with_fermi_level_at_valence_band_top_eV": {"+1": null, "0": 2.17, "-1": 4.87}, "formation_energy_with_fermi_level_in_mid_gap_eV": 1.47, "growth_for_these_energies": {"favours_the_defect": "most", "chemical_potentials_from_elements_at_0_K_eV": {"N": -1.03, "O": -4.06}, "in_equilibrium_with": ["N₂ gas at 1000 K and 1 bar", "solid Cs₂P₃ from the Materials Project", "solid Ho₂O₃ from the Materials Project", "solid Cs₃PO₄ from the Materials Project", "solid K₃PO₄ from the Materials Project"]}, "unpaired_electrons": {"+1": null, "0": 1, "-1": 0}, "capture_of_a_carrier": {"charge_before": 0, "captures": "electron", "zero_phonon_line_eV": 4.1, "relaxation_energy_eV": 1.32, "mean_phonon_energy_meV": 74, "huang_rhys_factor": null, "classical_barrier_to_nonradiative_capture_eV": null, "emission_peak_if_radiative_eV": 2.78, "emission_width_at_300_K_eV": 0.78}}, "ground_state": {"method": "r²SCAN", "program": "our DFT code", "energy_above_hull_meV_per_atom": 0, "magnetic_order_without_4f_moments": "none"}, "notes_on_the_results": {"notes": ["The formation energies and levels are from single points in our DFT code with r²SCAN, at the same k-point, on the structures that VASP relaxed: the perfect cell's and the defect's at charges of +1, 0 and −1. The elements' energies are our DFT code's too, as the chemical potentials are. The structures, the spins, the orbitals that decide which states count and the relaxation that follows a capture are VASP's. So are r²SCAN's own gap and band edges above, and the energy by which the perfect crystal traps a carrier, which therefore compares only roughly with the energies here. Our DFT code holds the 4f electrons of Ho in the core too, with an f projector that was set by agreement with VASP.", "At a charge of −1, it has 1 P at 1.56 Å and 1 Ho at 2.14 Å, where O had 1 P at 1.55 Å and 1 Ho at 2.22 Å. At a charge of 0, with one unpaired electron and 71% of the atoms' spin on one N, it has 1 P at 1.61 Å and 1 Ho at 2.30 Å, where O had 1 P at 1.55 Å and 1 Ho at 2.22 Å. At a charge of +1, with two unpaired electrons and 68% of the atoms' spin on one N, it has 1 P at 1.66 Å and 1 Ho at 2.46 Å, where O had 1 P at 1.55 Å and 1 Ho at 2.22 Å.", "At a charge of 0 the defect can capture an electron from the conduction-band bottom, which frees 4.10 eV. The atoms then move, by 3.0 amu^½ Å in mass-weighted distance, and give 1.32 eV to phonons, so the emission peaks at 2.78 eV. Of that relaxation, 0.51 eV is the correction for the cell's size, mostly for the ions' polarisation beyond it. The motion and its forces are only those within the cell. By the forces that set off that motion, the phonons' mean energy is 74 meV. That makes the band 0.74 eV wide at half its height in the cold, and 0.78 eV at 300 K. The classical barrier to capture and the Huang–Rhys factor are too sensitive to the small forces that were left on the initial structure to be given. Any error in HSE06's gap passes into these energies. Stiff modes rule the phonons' mean energy, so a Huang–Rhys factor made from it would be a lower bound. The electron is taken from its band's edge, though by this method it first traps itself in this crystal, by 0.16 eV, which would lower the zero-phonon line by as much. In our tests in GaN, this method's emission peaks were 0.15 to 0.9 eV too low.", "N₂ and O₂ are taken as no richer than at 1000 K and 1 bar, and all else is at 0 K. With the Fermi level less than 1.93 eV below the conduction-band bottom its energy is below zero, so it would form until it had pushed the Fermi level back.", "By this method, the last hole at a charge of +1 is bound hardly more deeply, if at all, than one that traps itself in the perfect crystal, which gains 1.04 eV with its self-interaction avoided. So it may belong or pass to the host, and that charge may not be stable. Each charge's spin was chosen at a k-point that splits degenerate levels, and in PBEsol unless another came close there, so a higher one may be the true one. Only the nearest neighbours are listed, so longer bonds may be left out. HSE06 often makes so wide a gap too narrow, by a few tenths of an eV or, in the widest, by over 2 eV, so levels may lie further from one edge or both than is given, and one just inside the true gap may be missed. The edges' error also passes into the formation energies of charged states, and of those with a shallow or localised carrier.", "With two or more holes, this defect may have a lower structure than the search found, since the atoms around it can then bond or move in more ways than were tried. So the values that this is likeliest to change aren't given, and the others are for the structures that were found."]}, "run_times": {"this_property": ["Our DFT code, r²SCAN single point (14 atoms, 48 k-points): 7 s on 4 vCPUs (AMD EPYC).", "Our DFT code, HSE06 single point with band energies (14 atoms, 36 k-points, bands at 1 k-point): 33 s on 16 vCPUs (AMD EPYC).", "Our DFT code, r²SCAN single point with band energies (14 atoms, 100 k-points, bands at 4 k-points): 12 s on 4 vCPUs (AMD EPYC).", "Our DFT code, r²SCAN DFPT Γ-point phonons, permittivity and Born charges with their ground state (14 atoms, 48 k-points): 2.5 min on 16 vCPUs (AMD EPYC).", "pydefect, finite-size charge corrections, 12 runs: 2 to 3 s each on 4 vCPUs (AMD EPYC), summing to 28 s.", "Our DFT code, r²SCAN single point, 4 runs (56 atoms, 1 k-point): from 8 s to 18 s (spin-polarised, charged cell) on 16 vCPUs (Intel Xeon), summing to 50 s.", "Its runs, timed or not, include those on the perfect crystal, and any on an element, but not those behind its hull of competing phases."]}}